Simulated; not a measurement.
{"formula": "ScTaN2", "space_group": "P6_3/mmc", "property": "surface energy and work function", "of": {"face": "(1 0 -1 1)", "terminations": ["Ta, with N at 0.53 Å and Sc at 1.07 Å beneath it as cut", "N, with Sc at 1.18 Å beneath it as cut"]}, "method": {"name": "r²SCAN on a slab", "program": "dft", "known_error": "In our r²SCAN tests, work functions were 0.2 eV too low on average and up to 0.7 (37 faces of 16 crystals), and five elements' mean surface energies within 21% of measurement; compounds' are untested."}, "notes": ["The surface stress is rough: in our test on one face of a metal, it went from 0.8 to 1.9 N/m with the mesh and the thickness.", "The cut isn't flat, but goes round some atoms.", "The slab's two sides differ, so its energy and stress are their means, and any pair of numbers is in the order of the terminations.", "The slab is bare and stoichiometric. A learned potential (PET-OMat) chose its cut and starting positions, from which r²SCAN relaxed it, with its middle held. A reconstruction may have been missed, and no other thickness was tried.", "The values leave out spin–orbit coupling."], "caution": "The crystal's structure or ground state is in some doubt; see the notes after the results.", "structure": {"cell": {"a": 3.058, "c": 10.591}, "sites": [["Sc", "2a", 0, 0, 0], ["Ta", "2c", "1/3", "2/3", 0.25], ["N", "4f", "1/3", "2/3", 0.6241]], "relaxed_in": "r²SCAN", "starting_structure": "a calculated one from the Materials Project", "slab": {"atoms": 32, "thickness_A": 10.3, "surface_cell": {"a": 3.06, "b": 11.02, "gamma": 82.0}}}, "values": {"mean_surface_energy_J_per_m2": 2.56, "work_function_eV": [3.46, 3.43], "mean_tensile_surface_stress_averaged_over_directions_N_per_m": 2.6, "outer_atoms_move_out_from_slab_middle_A": [{"Ta": -0.22}, {"N": -0.27}]}, "ground_state": {"method": "r²SCAN", "program": "dft", "energy_above_hull_meV_per_atom": 0, "magnetic_order": "none"}, "notes_on_the_results": {"notes": ["The cut breaks 21.0 Sc–Ta (3.18 Å), 15.0 Ta–N (2.21 Å), 12.0 Sc–N (2.20 Å), 12.0 Sc–Sc (3.06 Å) and 12.0 Ta–Ta (3.06 Å) bonds per nm², for the two new faces together.", "Another cut of this face gives 2.72 J/m².", "The remaining notes are on the crystal's structure and ground state.", "The ground state's bands, in r²SCAN, touch or overlap only slightly, and that functional can close a real gap."]}, "run_times": {"this_property": ["The learned potential PET-OMat, first guess at the structure, which DFT may not use (8 atoms): 14 s on 4 vCPUs (AMD EPYC).", "The learned potential PET-OMat, screening and relaxations of candidate slabs, 3 runs (at most 112 atoms): from 26 s (1 face) to 2.0 min (15 faces) on 16 vCPUs, summing to 3.5 min.", "r²SCAN relaxation in a fixed cell (32 atoms, 48 k-points, cell with vacuum, 5 steps): 29 s on 16 vCPUs (Intel Xeon).", "r²SCAN relaxation in a fixed cell (16 atoms, 84 k-points, cell with vacuum, 6 steps): 28 s on 4 vCPUs (Intel Xeon 6975P-C).", "r²SCAN single point, 6 runs: from 35 s (16 atoms, 198 k-points, cell with vacuum) to 2.4 min (16 atoms, 1,404 k-points) on 4 vCPUs, summing to 7.0 min.", "r²SCAN relaxation in a fixed cell, 2 runs (cell with vacuum): 96 s (32 atoms, 48 k-points, 6 steps) and 1.9 min (64 atoms, 24 k-points, 7 steps) on 16 vCPUs (Intel Xeon).", "r²SCAN single point, 2 runs (cell with vacuum): 1.7 min (32 atoms, 90 k-points) and 3.1 min (64 atoms, 54 k-points) on 16 vCPUs (Intel Xeon).", "Together these used 3.8 vCPU-hours.", "These runs were for 4 cuts of its faces together."]}}